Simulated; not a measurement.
{"material": "amorphous Si₅₄N₂₅H₂₁ at 2.555 g/cm³", "nominal_atomic_percent": {"H": 21.0, "N": 25.0, "Si": 54.0}, "how_its_cells_were_made": "Learned potentials (NEPs) cooled 6 melts of about 117 atoms (starting temperature 3000 to 3400 K) at 7.5 to 120 K/ps, at the stated density. Of several coolings of each, the amorphous one of lowest energy was annealed by the learned potential PET-MAD. The amorphous ones were 6 from NEP89. VASP, in r²SCAN+rVV10 without spin, then relaxed each glass's atoms at 0 K. Springs hindered gas molecules from forming while it was hot. The density is an input. So fast a quench leaves far more dangling bonds than a real film has, and the composition may really crystallise or unmix.", "cell": "Number 6 of 6. One cell's values scatter about the glass's.", "atoms_in_the_cell": {"H": 25, "N": 29, "Si": 63}, "structure": {"method": "A learned potential's quench, last relaxed in r²SCAN+rVV10 by our DFT code.", "cubic_cell_side_angstrom": 11.267, "positions_angstrom": {"H": [[1.69, 6.51, 10.3], [4.86, 1.04, 9.76], [7.88, 10.66, 3.44], [0.26, 7.27, 8.56], [8.1, 8.93, 5.19], [9.85, 10.34, 4.27], [6.63, 8.89, 7.49], [8.23, 9.75, 6.67], [3.61, 6.9, 6.99], [8.62, 2.84, 8.36], [0.02, 3.86, 2.68], [5.86, 8.78, 4.69], [2.82, 8.23, 11.25], [8.9, 9.2, 1.85], [6.09, 1.05, 3.13], [1.47, 8.58, 6.86], [7.76, 0.54, 1.83], [5.58, 0.14, 1.89], [0.49, 5.74, 3.08], [4.09, 1.55, 2.21], [10.6, 7.36, 6.64], [1.4, 8.83, 10.05], [2.88, 10.46, 1.57], [6.37, 0.24, 11.0], [5.7, 3.39, 2.84]], "N": [[3.21, 3.37, 3.72], [10.34, 0.88, 2.27], [1.84, 1.03, 3.19], [8.84, 0.98, 6.75], [7.43, 7.29, 10.51], [9.45, 5.85, 4.17], [4.43, 0.94, 7.23], [1.61, 2.92, 5.88], [0.28, 1.07, 7.66], [10.78, 8.15, 3.13], [11.25, 9.77, 0.81], [6.83, 11.25, 8.36], [5.83, 2.84, 8.01], [5.62, 2.51, 5.15], [7.76, 6.44, 6.37], [10.95, 1.2, 4.97], [2.19, 0.11, 5.81], [8.26, 8.36, 4.36], [4.33, 9.54, 6.56], [6.62, 6.14, 3.87], [6.47, 11.19, 5.44], [1.12, 9.86, 3.63], [10.2, 7.52, 10.69], [2.48, 10.64, 8.49], [3.94, 10.31, 3.9], [9.72, 3.56, 6.04], [0.36, 3.26, 3.41], [8.32, 1.8, 4.09], [8.67, 9.14, 8.96]], "Si": [[6.38, 6.43, 2.19], [5.27, 3.11, 0.29], [1.13, 6.15, 8.97], [8.82, 7.53, 9.53], [8.92, 2.77, 0.35], [3.36, 3.82, 10.45], [2.34, 10.94, 4.13], [5.26, 8.32, 7.45], [1.67, 3.84, 4.42], [0.01, 8.7, 6.61], [5.17, 5.73, 4.79], [4.87, 3.62, 4.05], [4.81, 2.52, 6.63], [10.27, 5.17, 5.56], [10.91, 9.33, 4.41], [2.22, 2.9, 8.81], [2.51, 5.91, 7.17], [1.77, 3.52, 0.82], [2.82, 2.25, 2.49], [5.26, 0.76, 0.59], [11.09, 8.98, 10.56], [0.72, 8.97, 2.19], [2.52, 7.82, 1.39], [10.82, 0.2, 0.73], [0.21, 1.53, 3.38], [4.61, 5.7, 10.09], [5.58, 1.16, 8.49], [8.02, 6.69, 4.69], [0.17, 4.04, 9.08], [1.34, 1.29, 11.13], [3.13, 11.12, 0.27], [2.64, 5.62, 1.98], [9.04, 6.11, 7.52], [7.23, 4.02, 10.66], [10.48, 6.51, 2.92], [9.94, 0.69, 8.12], [9.49, 3.88, 7.77], [3.34, 10.89, 7.02], [10.24, 9.73, 8.47], [6.65, 1.34, 4.44], [9.45, 1.94, 5.42], [4.46, 8.0, 9.57], [3.95, 8.79, 2.94], [7.76, 6.0, 0.4], [10.04, 6.2, 0.61], [8.71, 1.53, 2.38], [6.34, 8.67, 10.81], [6.15, 4.45, 8.65], [7.9, 9.3, 2.94], [9.18, 0.76, 10.41], [10.87, 4.07, 0.07], [1.31, 5.98, 5.2], [2.83, 9.61, 9.83], [4.75, 5.25, 1.14], [5.97, 8.68, 1.84], [5.18, 10.02, 5.12], [2.88, 3.68, 6.83], [0.97, 1.35, 6.1], [7.6, 10.35, 9.7], [7.57, 11.07, 6.77], [1.49, 0.78, 8.9], [6.09, 6.14, 6.87], [3.22, 6.78, 3.97]]}}, "density": {"method": "It's an input.", "g_per_cm3": 2.56}, "pressure": {"method": "The static pressure at that density, in r²SCAN+rVV10 by our DFT code.", "known_error": "It was within 1.5 GPa of VASP's in 19 films. It depends on the quench, and isn't a prediction of a deposited film's stress.", "gpa": 5.1}, "thermal_conductivity": {"method": "Calculated by the harmonic theory of Allen and Feldman, in r²SCAN+rVV10 without spin, by our plane-wave PAW DFT code. That relaxed the cell's atoms again at its volume, to 0.003 eV/Å, and found its force constants by perturbation theory, at 500 eV and the k-point (¼, ¼, ¼). They were interpolated to 4×4×4 wavevectors, with the long-ranged forces of the Born charges. A mode's diffusivity sums its couplings to the others by the heat flux, and we gave that sum's delta function a Gaussian's standard deviation of 1.4 meV, which is four spacings of the lower half of the modes. The modes have Bose–Einstein statistics, and the structure is frozen at every temperature. Anharmonicity, the long free paths of sound waves, any electrons' heat and a film's interfaces are left out.", "known_error": "It failed its check, and can read far too low. For 17 films of silicon nitride, silicon and carbon at room temperature, it gave a median 0.7 of the measured value, and 0.4 to 1.0 for eight in ten. It told them apart no better than one constant does. Hydrogenated silicon came out at a third of the measured value, and a bulk diamond-like carbon at under a tenth. Three carbon films read 0.8 to 1.5 at room temperature, and 0.4 to 0.9 at 100 K.", "cautions": ["Some of these results are doubtful; see the notes after them."], "at_300_k_w_per_m_k": 0.813, "along_x_y_and_z_at_300_k_w_per_m_k": [0.779, 0.794, 0.865], "by_temperature_w_per_m_k": {"100 K": 0.412, "150 K": 0.579, "200 K": 0.688, "250 K": 0.762, "300 K": 0.813, "400 K": 0.876, "500 K": 0.913, "600 K": 0.935}, "notes_on_the_results": {"cautions": ["In this cell, halving or doubling the Gaussian changes the value at 100 K by 18%."]}}, "dielectric_response": {"method": "Perturbation theory in r²SCAN+rVV10 by our DFT code, on a shifted 2×2×2 mesh, with the ions' part from the harmonic modes at Γ. One soft mode can dominate that part in a cell.", "known_error": "These weren't checked against measurements, and defect levels in a quenched cell's gap can inflate them. In 16 cells the electronic constant was a median 7% above that of a method in VASP, and the static one 11%.", "electronic_dielectric_constant": 9.03, "static_dielectric_constant": 12.5, "mean_born_charges_e": {"H": -0.54, "N": -3.03, "Si": 1.61}}, "run_times": ["r²SCAN+rVV10 relaxation, perturbation theory with a field and Allen–Feldman sums in our DFT code (117 atoms): 588 s on 16 vCPUs (AMD EPYC)."]}